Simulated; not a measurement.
{"formula": "GdHSe", "space_group": "P-6m2", "property": "altermagnetism and spin splitting", "method": {"name": "r²SCAN", "program": "dft", "known_error": "Its classing of a given order agreed with a second analysis for all 137 antiferromagnets in our tests, so it is as sure as the calculated order and structure."}, "notes": ["These values belong to the calculated collinear order, which may well not be the real one, and another order would have others.", "The remaining notes are on the crystal's structure and ground state.", "The gap in r²SCAN is typically 20 to 30% too narrow, by our tests.", "r²SCAN can choose the wrong magnetic order, or give one to a crystal that really has none."], "caution": "The crystal's structure or ground state is in some doubt; see the notes after the results.", "values": {"is_altermagnet": false, "largest_spin_moment_within_a_sphere_μB": 6.86}, "structure": {"cell": {"a": 3.882, "c": 3.954}, "sites": [["Gd", "1a", 0, 0, 0], ["H", "1c", "1/3", "2/3", 0], ["Se", "1f", "2/3", "1/3", 0.5]], "relaxed_in": "r²SCAN", "starting_structure": "a calculated one from the Materials Project"}, "ground_state": {"method": "r²SCAN", "program": "dft", "energy_above_hull_meV_per_atom": 0, "magnetic_order": "antiferromagnetic"}, "notes_on_the_results": {"notes": ["In the calculated order, spins are opposed in 2/3 of the Gd–Gd pairs at 3.88 Å and in none at 3.95 Å. The real crystal's pattern can be another.", "It isn't an altermagnet, since a translation takes one spin's atoms to the other's, which makes the two spins' bands the same at every k-point. None of the orders that were searched is one.", "The remaining notes are on the crystal's structure and ground state.", "Learned potentials relaxed some other structures of this formula and put them higher, and DFT didn't calculate them, so one may still be lower."]}}